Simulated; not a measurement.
{"formula": "SrAuSi3", "space_group": "I4mm", "property": "sound speeds, the Debye temperature, and rough estimates of the thermal conductivity", "method": {"name": "Christoffel's equation for sound, starting from the crystal as relaxed in r²SCAN", "program": "VASP 6.6.1", "run_in": "r²SCAN", "by_quantity": ["Debye temperature, longitudinal speed of sound, transverse speed of sound: r²SCAN, from the elastic constants"], "in_general": "The elastic constants, from strained cells in the ground state's own method, give the speeds and the Debye temperature. Cahill's model gives the conductivity of a glass, and Slack's formula a rough one for the crystal, with no scattering calculated and the anharmonicity guessed from Poisson's ratio. In our test on 51 measured crystals, with r²SCAN's elastic constants, Slack's was typically off by a factor of 2.6, either way. The ground state's own program gives the stresses. Our own scripts fit the elastic constants to them, and apply the published formulas."}, "values": {"longitudinal_sound_speed_of_a_polycrystal_in_km/s": 4.9, "shear_sound_speed_of_a_polycrystal_in_km/s": 2.71, "Debye_mean_of_the_sound_speeds_in_km/s": 3.0, "highest_sound_speed_in_any_direction_in_km/s": 5.1, "lowest_sound_speed_in_any_direction_in_km/s": 2.38, "acoustic_impedance_of_a_polycrystal_in_MRayl": 30.9, "Debye_temperature_from_the_elastic_constants_in_K": 333, "least_lattice_thermal_conductivity_at_300_K_by_Cahill's_model_in_W/(m_K)": 0.73, "lattice_thermal_conductivity_at_300_K_by_Slack's_formula_in_W/(m_K)": null}, "structure": {"cell": {"a": 4.429, "c": 9.888}, "sites": [["Sr", "2a", 0, 0, 0], ["Au", "2a", 0, 0, 0.3651], ["Si", "2a", 0, 0, 0.6202], ["Si", "4b", 0, 0.5, 0.2431]], "relaxed_in": "r²SCAN", "starting_structure": "a calculated one from the Materials Project"}, "notes_on_the_results": {"notes": ["Sound, from the elastic constants by VASP's r²SCAN: in a polycrystal 4.90 km/s lengthwise and 2.71 in shear, from a bulk modulus of 89.7 GPa, a shear modulus of 46.3 GPa and a density of 6.32 g/cm³. Its acoustic impedance is 30.9 MRayl.", "The three waves' speeds in km/s are 4.67, 3.08 and 2.47 along a; 4.90, 3.08 and 3.08 along c. Over all directions they range from 2.38 to 5.10.", "Debye temperature: 333 K, from a mean speed of 3.00 km/s, which is over the single crystal's directions and weights the slowest waves most.", "Cahill's model gives 0.73 W/(m K) at 300 K for the conductivity that its lattice would have as a glass, which is roughly the least that it could have.", "In r²SCAN it is a metal, whose electrons carry and scatter heat, so Slack's estimate is left out."]}, "run_times": {"this_calculation": ["The learned potential PET-OMat, finite-difference Hessian to precondition DFT's relaxation, 4 runs (5 atoms): 12 to 13 s each on 4 vCPUs (AMD EPYC), summing to 49 s.", "VASP, r²SCAN relaxation in a fixed cell for the elastic constants, 2 runs (5 atoms, 15×15×15 k-mesh, 3 steps): 13 to 14 min each on 32 vCPUs (AMD EPYC).", "VASP, r²SCAN relaxation in a fixed cell for the elastic constants, 2 runs (5 atoms, 15×15×15 k-mesh, 3 steps): 11 to 12 min each on 16 vCPUs (Intel Xeon).", "Together these used 21 vCPU-hours."]}}